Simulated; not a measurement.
{"formula": "PtIrO4", "space_group": "P2/m", "property": "a calculation that gave no result", "of": {"calculation": "magnetocrystalline anisotropy", "settings": {"functional": "r2SCAN", "self-consistent": false}}, "method": {"name": "magnetocrystalline anisotropy, for the crystal as relaxed in r²SCAN", "program": "dft"}, "notes": ["The remaining notes are on the crystal's structure and ground state.", "Without a U, r²SCAN can turn an insulating oxide or halide with moments into a metal.", "The magnetic orders were compared without spin–orbit coupling, which is strong on Ir, and can change which is lowest.", "r²SCAN can give a metal moments that are too large, or that the real one lacks, and can choose the wrong order."], "structure": {"cell": {"a": 4.439, "b": 3.166, "c": 4.579, "beta": 90.16}, "sites": [["Pt", "1a", 0, 0, 0], ["Ir", "1h", 0.5, 0.5, 0.5], ["O", "2m", 0.2865, 0, 0.6658], ["O", "2n", 0.2254, 0.5, 0.1645]], "relaxed_in": "r²SCAN", "starting_structure": "a calculated one from the Open Quantum Materials Database"}, "ground_state": {"method": "r²SCAN", "program": "dft", "energy_above_hull_meV_per_atom": 24, "magnetic_order": "antiferromagnetic"}, "notes_on_the_results": {"notes": ["The anisotropy is not settled, since the spins' response to spin–orbit coupling could not be solved.", "The remaining notes are on the crystal's structure and ground state.", "Spin–orbit coupling takes the ground state's density of states at the Fermi level from 0.25 to 0.17 per eV per atom."]}, "run_times": {"this_calculation": ["r²SCAN single point with force-theorem magnetic anisotropy, stopped by an error (12 atoms, 320 k-points, spin-polarised): 32 s on 16 vCPUs (AMD EPYC)."]}}